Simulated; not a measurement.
{"formula": "LaMoO5", "space_group": "P2_1/c", "property": "refractive index and optical absorption", "method": {"name": "r²SCAN by independent particles, moved to HSE06's gap, without excitons, local fields, phonons or spin–orbit coupling", "program": "dft", "known_error": "In our tests on 54 crystals with direct gaps over 1.2 eV, it missed the refractive index measured below the gap by 3% on average, while Abbe numbers were about a quarter too high, and absorption near the edge was often only half the measured."}, "notes": ["r²SCAN misplaces the f levels of La, so the transitions from or to them are unreliable.", "The onsets share the error of HSE06's gap. In our tests on 25 oxides of early transition metals to which it gave 2 to 4 eV, HSE06 missed the measured gap, mostly an edge of absorption, by 0.4 eV on average, and was usually too wide.", "Coordinates of k are in the reciprocal axes of the conventional cell.", "The remaining notes are on the crystal's structure and ground state.", "The gap in r²SCAN is typically 20 to 30% too narrow, by our tests."], "structure": {"cell": {"a": 5.417, "b": 13.11, "c": 7.163, "beta": 115.57}, "sites": [["La", "4e", 0.1591, 0.0686, 0.2844], ["Mo", "4e", 0.4157, 0.1329, 0.8544], ["O", "4e", 0.0466, 0.5516, 0.9859], ["O", "4e", 0.2142, 0.0564, 0.9497], ["O", "4e", 0.2844, 0.6601, 0.4278], ["O", "4e", 0.2613, 0.2495, 0.2577], ["O", "4e", 0.4842, 0.5749, 0.8299]], "relaxed_in": "r²SCAN", "starting_structure": "a calculated one from the Alexandria database"}, "values": {"refractive_index_at_long_wavelengths": 1.95, "electronic_permittivity": 3.79, "refractive_index_at_589_nm": 1.99, "refractive_index_at_589_nm_by_polarisation": {"at 10° from a": 1.98, "along b": 1.99, "at 15° from c": 2.01}, "birefringence_at_long_wavelengths": 0.028, "birefringence_at_589_nm": 0.028, "abbe_number": 29, "onset_of_direct_absorption_at_1_per_μm_eV": 3.89, "onset_above_band_gap_eV": 0.16, "onset_of_direct_absorption_at_10_per_μm_eV": 5.59, "direct_absorption_at_589_nm_per_μm": 0, "efficiency_of_an_ideal_solar_cell_0.5_μm_thick_by_direct_absorption_percent": 0.1}, "ground_state": {"method": "r²SCAN", "program": "dft", "energy_above_hull_meV_per_atom": 59, "magnetic_order": "none"}, "notes_on_the_results": {"notes": ["Every transition is moved up by 1.12 eV, which makes the least direct gap 3.81 eV, as in HSE06. The band gap in HSE06 is 3.73 eV, and without phonons nothing is absorbed between the two.", "The transition across r²SCAN's least direct gap, at the zone-boundary point k = (0, 0, 0.5), is forbidden or nearly so: its Kane energy 2|p|²/m is under 0.01 eV. The first transition at that point whose mean Kane energy is 1 eV or more lies 1.75 eV higher.", "The polarisations' onsets lie close together: their spread, from where one reaches 1 per μm to where all do, is 0.06 eV.", "Up to 11 eV, the mean ε₂, smoothed, has peaks of 0.44 at 4.1 eV, 6.2 at 6.2 eV and 5.0 at 9.1 eV."]}, "run_times": {"this_property": ["HSE06 single point with band energies (28 atoms, 24 k-points, bands at 4 k-points): 27 s on 32 vCPUs (AMD EPYC).", "r²SCAN single point with independent-particle optics (28 atoms, 40 k-points, 162 empty bands): 17 min on 4 vCPUs (AMD EPYC).", "r²SCAN single point with independent-particle optics (28 atoms, 40 k-points, 1 k-point for the optics, 115 empty bands): 19 s on 16 vCPUs (AMD EPYC).", "Together these used 87 vCPU-minutes."]}}